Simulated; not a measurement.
{"formula": "Sr6InGe2", "space_group": "Immm", "property": "relaxed structure and formation energy", "method": {"name": "r²SCAN", "program": "dft", "known_error": "On alloys and other crystals with few anions or none in our tests, it missed measured formation enthalpies by 0.05 eV per atom and volumes by 1.5% on average. Its competing phases and elements may have used any of our builds. Put on one zero, their energies agreed within 0.13 meV per atom in nine of ten, but about one magnetic run in fifty ended in another state."}, "notes": ["A learned potential took the relaxation's first steps, and DFT finished it. No distortion of lower symmetry was looked for, except any that an order of spins or orbitals brings, so the crystal may be unstable against one.", "The hull is built from a list of measured and predicted phases of these elements, in the same method. Most of those were relaxed by a learned potential and then loosely by DFT, which in a few left the potential's cell as it was.", "The states at the Fermi level are averaged over about 0.1 eV.", "A label such as Sr1 counts that element's sites, in the structure's order.", "The formation energy is relative to fcc Sr (ferromagnetic in r²SCAN, unlike the real metal; the moments lower that metal by about 8 meV per Sr atom), tetragonal In and diamond Ge.", "Our list of phases has no other structure of this formula, so none was compared."], "caution": "Some of these results are doubtful; see the notes after them.", "values": {"formation_energy_eV_per_atom": -0.516, "energy_above_hull_meV_per_atom": 60, "cohesive_energy_eV_per_atom": 2.84, "band_gap_eV": 0.0, "states_at_fermi_level_per_eV_per_atom": 0.37, "unenhanced_sommerfeld_coefficient_mJ_per_K2_per_mol_of_atoms": 0.87, "density_g_per_cm3": 3.94, "volume_Å3_per_atom": 36.84, "magnetic_order": "antiferromagnetic", "kind_of_order_is_decided_in_this_method": true, "net_moment_μB_per_formula_unit": 0.0, "dimensions_of_bonding": 3, "is_polar": false, "nearest_neighbours_Å": {"Ge–Ge": 2.62, "Sr–Ge": 3.18, "Sr–In": 3.53}, "neighbours": {"Sr1": "2 Ge at 3.18 and 3.69 Å, 2 In at 3.53 and 3.62 Å and 8 Sr at 3.94 to 4.12 Å", "Sr2": "3 Ge (1 at 3.19 and 2 at 3.28 Å), 8 Sr at 3.80 to 4.12 Å and 1 In at 3.87 Å", "Sr3": "3 Ge (2 at 3.29 and 1 at 3.41 Å), 2 In at 3.56 and 4.20 Å and 7 Sr at 3.87 to 4.12 Å", "In1": "8 Sr (4 at 3.53 and 4 at 3.56 Å)", "In2": "12 Sr (4 at 3.62, 4 at 3.87 and 4 at 4.20 Å) [icosahedron]", "Ge1": "8 Sr (2 at 3.18, 4 at 3.28 and 2 at 3.41 Å)", "Ge2": "1 Ge at 2.62 Å and 8 Sr (2 at 3.19, 4 at 3.29 and 2 at 3.69 Å)"}, "shortest_distances_of_other_pairs_Å": {"In–Ge": 3.58}, "lowest_mixture_of_other_formulas": [{"formula": "Sr2Ge", "space_group": "Pnma", "share_of_atoms": 0.667, "formation_energy_eV_per_atom": -0.649, "structure_is_from": "the Materials Project"}, {"formula": "Sr28In11", "space_group": "Imm2", "share_of_atoms": 0.188, "formation_energy_eV_per_atom": -0.388, "structure_is_from": "the Materials Project"}, {"formula": "Sr3In2", "space_group": "C2/c", "share_of_atoms": 0.145, "formation_energy_eV_per_atom": -0.484, "structure_is_by_analogy": true}], "energy_above_that_mixture_meV_per_atom": 60}, "structure": {"cell": {"a": 10.593, "b": 10.879, "c": 11.507}, "sites": [["Sr", "8l", 0, 0.1955, 0.2454], ["Sr", "8m", 0.3185, 0, 0.3351], ["Sr", "8n", 0.2817, 0.1779, 0], ["In", "2a", 0, 0, 0], ["In", "2c", 0.5, 0.5, 0], ["Ge", "4g", 0, 0.3291, 0], ["Ge", "4j", 0.5, 0, 0.1136]], "relaxed_in": "r²SCAN", "before_relaxation": {"source": "a calculated one from the Alexandria database", "space_group": "Immm", "cell": {"a": 10.582, "b": 11.003, "c": 11.558}, "sites": [["Sr", "8l", 0, 0.1921, 0.2444], ["Sr", "8m", 0.3192, 0, 0.3362], ["Sr", "8n", 0.2796, 0.177, 0], ["In", "2a", 0, 0, 0], ["In", "2c", 0.5, 0.5, 0], ["Ge", "4g", 0, 0.3266, 0], ["Ge", "4j", 0.5, 0, 0.1138]]}}, "notes_on_the_results": {"notes": ["DFT often gives a metal weak moments that the real one lacks, so this one's may not be real.", "In its magnetic order, a distortion strains the crystal by up to 0.3% and shifts atoms by up to 0.03 Å, which is averaged out in the structure that is given."]}, "run_times": {"relaxation_and_ground_state": ["The learned potential PET-MAD, first guess at the structure, which DFT may not use (18 atoms): 13 s on 4 vCPUs (AMD EPYC).", "r²SCAN single point, 2 runs (18 atoms): 47 s (72 k-points, light settings) and 50 s (16 k-points, spin-polarised) on 4 vCPUs (Intel Xeon).", "r²SCAN single point, 11 runs (spin-polarised, light settings): from 11 s (18 atoms, 72 k-points) to 2.0 min (36 atoms, 36 k-points) on 16 vCPUs, summing to 8.4 min.", "r²SCAN relaxation, 7 runs: from 31 s (18 atoms, 192 k-points, 5 steps) to 7.2 min (36 atoms, 96 k-points, spin-polarised, 6 steps) on 16 vCPUs, summing to 19 min.", "r²SCAN single point with band energies (36 atoms, 96 k-points, bands at 75 k-points, spin-polarised): 7.6 min on 16 vCPUs (Intel Xeon).", "Together these used 9.5 vCPU-hours."]}}